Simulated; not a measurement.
{"formula": "K3TlBe2F8", "space_group": "P-3m1", "property": "band gap", "method": {"name": "HSE06, without phonons or spin–orbit coupling, but for the values that name the coupling", "program": "dft", "known_error": "In our tests on ten halides of Tl or Pb, HSE06 without spin–orbit coupling missed the measured gap by 0.3 eV on average, either way."}, "notes": ["The change that spin–orbit coupling makes to the gap is from HSE06 made self-consistent with it.", "In our tests on five halides of Tl or Pb, HSE06's gap with the coupling was 0.4 to 1.0 eV narrower than the measured one."], "values": {"band_gap_eV": 5.79, "gap_type": "indirect, but nearly direct", "valence_top_at": "H", "conduction_bottom_at": "M", "least_direct_gap_eV": 5.81, "least_direct_gap_at": "M", "band_gap_with_spin_orbit_eV": 5.6, "least_direct_gap_with_spin_orbit_eV": 5.62}, "structure": {"cell": {"a": 5.581, "c": 8.605}, "sites": [["K", "1a", 0, 0, 0], ["K", "2d", "1/3", "2/3", 0.2613], ["Tl", "1b", 0, 0, 0.5], ["Be", "2d", "1/3", "2/3", 0.8001], ["F", "2d", "1/3", "2/3", 0.977], ["F", "6i", 0.1822, 0.8178, 0.7372]], "relaxed_in": "r²SCAN", "starting_structure": "a calculated one from the Alexandria database"}, "ground_state": {"method": "r²SCAN", "program": "dft", "energy_above_hull_meV_per_atom": 59, "band_gap_eV": 4.98, "band_gap_with_spin_orbit_eV": 4.76, "magnetic_order": "none"}, "run_times": {"this_property": ["HSE06 single point with band energies, 2 runs (14 atoms): 11 s (18 k-points, bands at 1 k-point) and 28 s (36 k-points, bands at 3 k-points) on 16 vCPUs (Intel Xeon).", "HSE06+SOC single point with band energies (14 atoms, 18 k-points, bands at 1 k-point): 50 s on 16 vCPUs (Intel Xeon).", "Together these used 24 vCPU-minutes."]}}